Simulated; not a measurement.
{"formula": "La2CrO6", "space_group": "C2/c", "property": "effective masses", "method": {"name": "r²SCAN without spin–orbit coupling or phonons, as the bare bands' conductivity masses, averaged over each edge's carriers at 300 K", "program": "The DFT code and BoltzTraP2 26.3.1"}, "notes": ["A carrier's mass is the harmonic mean over directions.", "The distance to the next band is the least at one k-point, among the states within 0.1 eV of the edge.", "Coordinates of k are in the reciprocal axes of the conventional cell.", "The remaining notes are on the crystal's structure and ground state.", "The gap in r²SCAN is typically 20 to 30% too narrow, by our tests."], "caution": "Some of these results are doubtful; see the notes after them.", "structure": {"cell": {"a": 14.443, "b": 4.403, "c": 8.448, "beta": 107.28}, "sites": [["La", "8f", 0.1697, 0.0076, 0.0847], ["Cr", "4e", 0, 0.4579, 0.25], ["O", "8f", 0.0013, 0.2366, 0.4074], ["O", "8f", 0.0977, 0.3332, 0.7975], ["O", "8f", 0.2437, 0.4791, 0.622]], "relaxed_in": "r²SCAN", "starting_structure": "a measured one from the Crystallography Open Database"}, "values": {"electron_mass_mₑ": 11, "electron_masses_by_direction_mₑ": {"along b": 5.8, "at 7° from c": 16, "at 7° from the normal to the bc plane": 36}, "electron_density_of_states_mass_mₑ": 14, "effective_density_of_conduction_states_at_300_K_per_cm3": 1.3e+21, "conduction_bottom_at": "zone-boundary point k = (1, 0, 0)", "distance_to_the_next_conduction_band_eV": 0.0, "hole_mass_mₑ": 4.2, "hole_masses_by_direction_mₑ": {"along b": 2.6, "at 3° from c": 3.7, "at 3° from the normal to the bc plane": 15}, "hole_density_of_states_mass_mₑ": 11, "effective_density_of_valence_states_at_300_K_per_cm3": 9.4e+20, "valence_top_at": "near k = (0.54, 0.24, −0.34)", "distance_to_the_next_valence_band_eV": 0.0}, "ground_state": {"method": "r²SCAN", "program": "dft", "energy_above_hull_meV_per_atom": 0, "magnetic_order": "none"}, "notes_on_the_results": {"notes": ["The valence band comes within 0.02 eV of its top at the zone-boundary point k = (1, 0, 0) too."], "on_the_method": {"known_error": "We have no test on bands as narrow as its electrons' and holes', whose masses depend strongly on the functional, and whose real carriers often hop as small polarons."}}, "run_times": {"this_property": ["r²SCAN single point with band energies, 5 runs (18 atoms, 36 k-points): from 12 s (bands at 64 k-points) to 34 s (bands at 320 k-points) on 16 vCPUs (AMD EPYC), summing to 1.7 min.", "r²SCAN single point with band energies (18 atoms, 36 k-points, bands at 1 k-point): 8 s on 4 vCPUs (AMD EPYC).", "BoltzTraP2, band interpolation and Boltzmann transport (18 atoms, 8 bands, 582 irreducible k-points): 7 s on 4 vCPUs (Intel Xeon).", "Together these used 28 vCPU-minutes."]}}